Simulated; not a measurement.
{"formula": "V2Pd9Te", "space_group": "P4/mmm", "property": "orbital make-up of the electronic states", "method": {"name": "r²SCAN, with Löwdin's projections of the states", "program": "our DFT code", "known_error": "In our tests on 61 crystals, our DFT code and VASP agreed within 0.05 eV on a centre and 1 point on a share nine times in ten, but another choice of orbitals often changes a share by 10 to 60% of itself, and typically moves a centre by 0.1 eV, or by 0.3 for an early metal's d and 0.7 for a metal's p."}, "notes": ["Our DFT code projects the states on free atoms' orbitals, made orthogonal by Löwdin's method, and our own script averages over energy, so counts and shares are approximate.", "A shell's centre is the mean energy of the middle 80% of its filled states, over all its element's atoms, and its marks are the means around their 10% and 90% points. Its count includes its share of the bonds, so a formally empty shell has one too.", "Energies are from the Fermi level, and states are counted down to −12 eV, or −17 for V 3d, Te 5s and Te 5p. A shell may have gaps between its marks, so its centre is a mean and needn't be a level. Weight in a distant band can pull a mark far out, and the centre too.", "Densities of states are of both spins, and are converged to about 5%, except beside narrow peaks and in dips. Those at the Fermi level are averaged over about 0.1 eV, so beside a steep edge they take in its tail.", "The rest of the states lies in shells that aren't named, such as most elements' outer s, or in no orbital, as between the atoms. Most metals' empty p shells aren't projected on, so their neighbours' counts and shares take in part of that weight.", "These states are calculated without spin–orbit coupling, which would split Te 5p.", "The remaining notes are on the crystal's structure and ground state.", "r²SCAN can give a metal moments that are too large, or that the real one lacks, and can choose the wrong order."], "values": {"filled_shells": {"V 3d": {"electrons_per_atom": 3.6, "centre_eV": -1.92, "lower_mark_eV": -4.6, "upper_mark_eV": -0.2}, "Pd 4d": {"electrons_per_atom": 9.3, "centre_eV": -2.93, "lower_mark_eV": -4.8, "upper_mark_eV": -0.9}, "Te 5s": {"electrons_per_atom": 1.8, "centre_eV": -12.3, "lower_mark_eV": -13.4, "upper_mark_eV": -3.9}, "Te 5p": {"electrons_per_atom": 4.0, "centre_eV": -4.89, "lower_mark_eV": -6.8, "upper_mark_eV": -0.6}}, "states_at_the_fermi_level_per_eV_per_atom": 0.57, "mean_states_per_eV_per_atom_in_ranges_from_the_fermi_level": {"−1.5 to 0 eV": 1.07, "−0.3 to 0 eV": 1.16, "0 to 0.3 eV": 0.54, "0 to 1.5 eV": 0.61}, "shares_at_the_fermi_level_percent": {"Pd 4d": 56, "V 3d": 26, "Te 5p": 10, "the rest": 8}, "states_at_the_fermi_level_per_eV_per_atom_of_its_element": {"V 3d": 0.88, "Pd 4d": 0.42, "Te 5s": 0.021, "Te 5p": 0.71}}, "structure": {"cell": {"a": 3.917, "c": 11.983}, "sites": [["V", "2g", 0, 0, 0.3366], ["Pd", "1c", 0.5, 0.5, 0], ["Pd", "2e", 0, 0.5, 0.5], ["Pd", "2h", 0.5, 0.5, 0.3407], ["Pd", "4i", 0, 0.5, 0.182], ["Te", "1a", 0, 0, 0]], "relaxed_in": "r²SCAN", "starting_structure": "a calculated one from the Alexandria database"}, "ground_state": {"method": "r²SCAN", "program": "our DFT code", "energy_above_hull_meV_per_atom": 35, "magnetic_order": "antiferromagnetic"}, "notes_on_the_results": {"notes": ["Within 1.5 eV of the Fermi level the density of states, per eV and atom and averaged over about 0.1 eV, is highest (1.35) at −0.25 eV. Within 1.5 eV of the Fermi level it is lowest (0.41) at +1.30 eV."]}, "run_times": {"this_property": ["Our DFT code, r²SCAN single point with density of states (24 atoms, 243 k-points, 867-point k-mesh for the density of states, spin-polarised): 2.7 min on 16 vCPUs (Intel Xeon)."]}}